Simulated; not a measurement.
{"formula": "MgAgGa", "space_group": "I4mm", "property": "orbital make-up of the electronic states", "method": {"name": "r²SCAN, with Löwdin's projections of the states", "program": "our DFT code", "known_error": "In our tests on 61 crystals, our DFT code and VASP agreed within 0.05 eV on a centre and 1 point on a share nine times in ten, but another choice of orbitals often changes a share by 10 to 60% of itself, and typically moves a centre by 0.1 eV, or by 0.3 for an early metal's d and 0.7 for a metal's p."}, "notes": ["Our DFT code projects the states on free atoms' orbitals, made orthogonal by Löwdin's method, and our own script averages over energy, so counts and shares are approximate.", "A shell's centre is the mean energy of the middle 80% of its filled states, over all its element's atoms, and its marks are the means around their 10% and 90% points. Its count includes its share of the bonds, so a formally empty shell has one too.", "Energies are from the Fermi level, and states are counted down to −12 eV, or −17 for Ga 4s and Ga 4p. A shell may have gaps between its marks, so its centre is a mean and needn't be a level. Weight in a distant band can pull a mark far out, and the centre too.", "Densities of states are of both spins, and are converged to about 5%, except beside narrow peaks and in dips. Those at the Fermi level are averaged over about 0.1 eV, so beside a steep edge they take in its tail.", "The rest of the states lies in shells that aren't named, such as most elements' outer s, or in no orbital, as between the atoms. Most metals' empty p shells aren't projected on, so their neighbours' counts and shares take in part of that weight."], "values": {"filled_shells": {"Ag 4d": {"electrons_per_atom": 9.8, "centre_eV": -5.75, "lower_mark_eV": -6.4, "upper_mark_eV": -4.8}, "Ga 4s": {"electrons_per_atom": 1.6, "centre_eV": -6.42, "lower_mark_eV": -9.0, "upper_mark_eV": -1.7}, "Ga 4p": {"electrons_per_atom": 2.9, "centre_eV": -3.25, "lower_mark_eV": -6.9, "upper_mark_eV": -0.8}}, "states_at_the_fermi_level_per_eV_per_atom": 0.27, "mean_states_per_eV_per_atom_in_ranges_from_the_fermi_level": {"−1.5 to 0 eV": 0.25, "−0.3 to 0 eV": 0.23, "0 to 0.3 eV": 0.31, "0 to 1.5 eV": 0.33}, "shares_at_the_fermi_level_percent": {"Ga 4p": 52, "Ga 4s": 12, "Ag 4d": 7, "the rest": 29}, "states_at_the_fermi_level_per_eV_per_atom_of_its_element": {"Ag 4d": 0.06, "Ga 4s": 0.098, "Ga 4p": 0.42}}, "structure": {"cell": {"a": 3.524, "c": 8.569}, "sites": [["Mg", "2a", 0, 0, 0], ["Ag", "2a", 0, 0, 0.3325], ["Ga", "2a", 0, 0, 0.6708]], "relaxed_in": "r²SCAN", "starting_structure": "a calculated one from the Alexandria database"}, "ground_state": {"method": "r²SCAN", "program": "our DFT code", "energy_above_hull_meV_per_atom": 59, "magnetic_order": "none"}, "notes_on_the_results": {"notes": ["Within 1.5 eV of the Fermi level the density of states, per eV and atom and averaged over about 0.1 eV, is highest (0.42) at +0.95 eV. Within 1.5 eV of the Fermi level it is lowest (0.20) at −0.35 eV.", "The remaining notes are on the crystal's structure and ground state.", "The crystal lies 59 meV per atom above another structure of this formula, one built by analogy with a form of MgAuGa, in space group P-62m."]}, "run_times": {"this_property": ["Our DFT code, r²SCAN single point with density of states (3 atoms, 11×11×11 k-mesh, 20×20×20 k-mesh for the density of states): 56 s on 4 vCPUs (Intel Xeon)."]}}